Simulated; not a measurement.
{"formula": "CuMg(SO4)2", "space_group": "P2_1/c", "property": "relaxed structure and formation energy", "method": {"name": "r²SCAN+U (U = 3 eV on Cu)", "program": "dft", "known_error": "On oxides, oxysalts and halides of mono- and divalent Cu in our tests, each left out of the fit of its elements' energies, it missed measured formation enthalpies by 0.02 eV per atom on average. Its competing phases and elements may have used one too. Put on one zero, their energies agreed within 0.13 meV per atom in nine of ten, but about one magnetic run in fifty ended in another state."}, "notes": ["A learned potential took the relaxation's first steps, and DFT finished it. No distortion of lower symmetry was looked for, except any that an order of spins or orbitals brings, so the crystal may be unstable against one.", "The hull is built from a list of measured and predicted phases of these elements, in the same method. Most of those were relaxed by a learned potential and then loosely by DFT, which in a few left the potential's cell as it was.", "The energies of the metals with a U, and of O₂, F₂ and Cl₂, each have a shift that is fitted to measured formation enthalpies.", "A label such as O1 counts that element's sites, in the structure's order.", "Our list of phases has no other structure of this formula, so none was compared.", "In our tests on ten oxides and oxychlorides of divalent Cu, the gap in r²SCAN with a U missed measured ones by 0.4 eV on average, and was from 1.0 too narrow to 0.4 too wide.", "r²SCAN+U can choose the wrong magnetic order, or give one to a crystal that really has none."], "caution": "Some of these results are doubtful; see the notes after them.", "values": {"formation_energy_eV_per_atom": -1.787, "energy_above_hull_meV_per_atom": 0, "band_gap_eV": 2.31, "gap_is_direct": false, "least_direct_gap_eV": 2.34, "density_g_per_cm3": 3.36, "volume_Å3_per_atom": 11.52, "magnetic_order": "antiferromagnetic", "kind_of_order_is_decided_in_this_method": true, "net_moment_μB_per_formula_unit": 0.0, "dimensions_of_bonding": 3, "is_polar": false, "nearest_neighbours_Å": {"S–O": 1.46, "Cu–O": 1.91, "Mg–O": 2.01}, "neighbours": {"Cu": "6 O (2 at 1.91, 2 at 2.02 and 2 at 2.67 Å) [2 more O at 3.19 Å]", "Mg": "6 O (2 at 2.01, 2 at 2.08 and 2 at 2.12 Å) [MgO₆ octahedron, angles 81 to 99°]", "S": "4 O (2 at 1.46, 1 at 1.48 and 1 at 1.52 Å)", "O1": "1 S at 1.46 Å and 1 Mg at 2.01 Å", "O2": "1 S at 1.52 Å, 1 Cu at 2.02 Å and 1 Mg at 2.12 Å", "O3": "1 S at 1.48 Å and 1 Cu at 1.91 Å (S–O–Cu 137°)", "O4": "1 S at 1.46 Å, 1 Mg at 2.08 Å and 1 Cu at 2.67 Å"}, "shortest_distances_of_other_pairs_Å": {"Cu–Mg": 3.38}, "lowest_mixture_of_other_formulas": [{"formula": "CuSO4", "space_group": "Pnma", "share_of_atoms": 0.5, "formation_energy_eV_per_atom": -1.33, "structure_is_from": "the Materials Project"}, {"formula": "MgSO4", "space_group": "Cmcm", "share_of_atoms": 0.5, "formation_energy_eV_per_atom": -2.221, "structure_is_from": "the Materials Project"}], "energy_above_that_mixture_meV_per_atom": -11}, "structure": {"cell": {"a": 4.876, "b": 8.424, "c": 7.923, "beta": 121.84}, "sites": [["Cu", "2a", 0, 0, 0], ["Mg", "2d", 0.5, 0, 0.5], ["S", "4e", 0.1872, 0.1823, 0.7274], ["O", "4e", 0.1249, 0.638, 0.9444], ["O", "4e", 0.1922, 0.1382, 0.2444], ["O", "4e", 0.2393, 0.121, 0.9166], ["O", "4e", 0.4552, 0.1298, 0.7074]], "relaxed_in": "r²SCAN+U (U = 3 eV on Cu)", "before_relaxation": {"source": "a calculated one from the Open Quantum Materials Database", "space_group": "P2_1/c", "cell": {"a": 4.81, "b": 8.422, "c": 7.877, "beta": 122.31}, "sites": [["Cu", "2a", 0, 0, 0], ["Mg", "2d", 0.5, 0, 0.5], ["S", "4e", 0.1914, 0.1826, 0.7291], ["O", "4e", 0.1246, 0.6364, 0.9471], ["O", "4e", 0.1896, 0.1373, 0.2456], ["O", "4e", 0.2465, 0.1245, 0.9225], ["O", "4e", 0.467, 0.1307, 0.7119]]}}, "notes_on_the_results": {"notes": ["The formation energy is relative to Cu's fitted energy, hcp Mg, orthorhombic S₈ and O₂'s fitted energy.", "The relaxed crystal is itself among the listed phases, one from OQMD.", "Occupations of the d shells' natural orbitals, out of 1 for each spin, with U = 3 eV on Cu: Cu, majority 1.00 × 2, 0.99 × 3 and minority 1.00 × 2, 0.99 × 2, 0.28.", "The electrons with a U may settle in several states, and this is the lowest that a search found in this cell.", "The band gap is indirect, from the zone-boundary point k = (0.5, 0, 0) to a point near k = (0.26, 0.49, −0.49). The least direct gap lies at the zone-boundary point k = (0.5, 0.5, −0.5). Here k is in the reciprocal axes of the conventional cell."]}, "run_times": {"relaxation_and_ground_state": ["The learned potential PET-MAD, first guess at the structure, which DFT may not use (24 atoms): 16 s on 4 vCPUs (AMD EPYC).", "r²SCAN+U single point, 4 runs (24 atoms, 36 k-points): from 11 s (light settings) to 28 s (spin-polarised) on 4 vCPUs (AMD EPYC), summing to 80 s.", "r²SCAN+U single point, 15 runs (spin-polarised): from 7 s (24 atoms, 40 k-points, light settings) to 35 s (24 atoms, 144 k-points) on 16 vCPUs (AMD EPYC), summing to 4.0 min.", "r²SCAN+U search for the lowest filling of the orbitals, 2 runs (24 atoms, 12 k-points, spin-polarised, light settings): 18 to 47 s each on 4 vCPUs (AMD EPYC).", "r²SCAN+U relaxation (24 atoms, 36 k-points, spin-polarised, 6 steps): 17 s on 16 vCPUs (AMD EPYC).", "r²SCAN+U single point with band energies, 3 runs (24 atoms, 144 k-points, spin-polarised): from 32 s (bands at 17 k-points) to 45 s (bands at 102 k-points) on 16 vCPUs (AMD EPYC), summing to 1.9 min.", "Together these used 1.9 vCPU-hours."]}}